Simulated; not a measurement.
{"formula": "ScHf2NiIr2Al3", "space_group": "Amm2", "property": "orbital make-up of the electronic states", "method": {"name": "r²SCAN, with Löwdin's projections of the states", "program": "our DFT code", "known_error": "In our tests on 61 crystals, our DFT code and VASP agreed within 0.05 eV on a centre and 1 point on a share nine times in ten, but another choice of orbitals often changes a share by 10 to 60% of itself, and typically moves a centre by 0.1 eV, or by 0.3 for an early metal's d and 0.7 for a metal's p."}, "notes": ["Our DFT code projects the states on free atoms' orbitals, made orthogonal by Löwdin's method, and our own script averages over energy, so counts and shares are approximate.", "A shell's centre is the mean energy of the middle 80% of its filled states, over all its element's atoms, and its marks are the means around their 10% and 90% points. Its count includes its share of the bonds, so a formally empty shell has one too.", "Energies are from the Fermi level, and states are counted down to −12 eV, or −17 for Sc 3d, Hf 5d and Al 3p. A shell may have gaps between its marks, so its centre is a mean and needn't be a level. Weight in a distant band can pull a mark far out, and the centre too.", "Densities of states are of both spins, and are converged to about 5%, except beside narrow peaks and in dips. Those at the Fermi level are averaged over about 0.1 eV, so beside a steep edge they take in its tail.", "The rest of the states lies in shells that aren't named, such as most elements' outer s, or in no orbital, as between the atoms. Most metals' empty p shells aren't projected on, so their neighbours' counts and shares take in part of that weight.", "The d shell of Sc is wide enough to take in part of the neighbours' states, so its weight in the filled states and at the Fermi level can be too high.", "These states are calculated without spin–orbit coupling, which would split Hf 5d and Ir 5d."], "values": {"filled_shells": {"Sc 3d": {"electrons_per_atom": 1.9, "centre_eV": -2.29, "lower_mark_eV": -5.1, "upper_mark_eV": -0.3}, "Hf 5d": {"electrons_per_atom": 3.0, "centre_eV": -2.91, "lower_mark_eV": -5.6, "upper_mark_eV": -0.4}, "Ni 3d": {"electrons_per_atom": 8.9, "centre_eV": -2.22, "lower_mark_eV": -3.3, "upper_mark_eV": -1.1}, "Ir 5d": {"electrons_per_atom": 8.0, "centre_eV": -3.2, "lower_mark_eV": -4.7, "upper_mark_eV": -1.6}, "Al 3p": {"electrons_per_atom": 2.4, "centre_eV": -3.18, "lower_mark_eV": -6.6, "upper_mark_eV": -0.4}}, "states_at_the_fermi_level_per_eV_per_atom": 0.49, "mean_states_per_eV_per_atom_in_ranges_from_the_fermi_level": {"−1.5 to 0 eV": 0.61, "−0.3 to 0 eV": 0.64, "0 to 0.3 eV": 0.46, "0 to 1.5 eV": 0.37}, "shares_at_the_fermi_level_percent": {"Al 3p": 27, "Hf 5d": 24, "Ir 5d": 19, "Sc 3d": 12, "Ni 3d": 9, "the rest": 10}, "states_at_the_fermi_level_per_eV_per_atom_of_its_element": {"Sc 3d": 0.54, "Hf 5d": 0.54, "Ni 3d": 0.38, "Ir 5d": 0.41, "Al 3p": 0.39}}, "structure": {"cell": {"a": 3.359, "b": 12.356, "c": 7.141}, "sites": [["Sc", "2a", 0, 0, 0], ["Hf", "4d", 0, 0.2012, 0.3957], ["Ni", "2a", 0, 0, 0.5895], ["Ir", "4e", 0.5, 0.1696, 0.0988], ["Al", "2b", 0.5, 0, 0.343], ["Al", "4e", 0.5, 0.123, 0.7222]], "relaxed_in": "r²SCAN", "starting_structure": "a calculated one from the Open Quantum Materials Database"}, "ground_state": {"method": "r²SCAN", "program": "our DFT code", "energy_above_hull_meV_per_atom": 28, "magnetic_order": "none"}, "notes_on_the_results": {"notes": ["Within 1.5 eV of the Fermi level the density of states, per eV and atom and averaged over about 0.1 eV, is highest (0.72) at −1.30 eV. Within 1.5 eV of the Fermi level it is lowest (0.18) at +0.70 eV."]}, "run_times": {"this_property": ["Our DFT code, r²SCAN single point with density of states (9 atoms, 396 k-points, 2,420-point k-mesh for the density of states): 48 s on 16 vCPUs (AMD EPYC)."]}}